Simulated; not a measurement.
{"formula": "Th2S5", "space_group": "Pbcn", "property": "point defect", "of": {"defect": "Cl on S's site", "site": ["S", "4c", 0, 0.7517, 0.25]}, "method": {"name": "HSE06 supercell at one k-point, with the atoms held where r²SCAN left them after a search in PBEsol, and corrected for its size", "program": "VASP 6.6.1, with our DFT code for the band gap and the permittivities, and pydefect 0.10.1 for the correction"}, "notes": ["Only the nearest neighbours are listed, so longer bonds may be left out.", "The remaining notes are on the crystal's structure and ground state.", "The gap in r²SCAN is typically 20 to 30% too narrow, by our tests."], "caution": "Some of these results are doubtful; see the notes after them.", "structure": {"cell": {"a": 7.646, "b": 10.226, "c": 7.686}, "sites": [["Th", "8d", 0.2325, 0.1461, 0.0203], ["S", "4c", 0, 0.7517, 0.25], ["S", "8d", 0.0978, 0.3986, 0.1506], ["S", "8d", 0.1381, 0.1082, 0.389]], "relaxed_in": "r²SCAN", "starting_structure": "a calculated one from the Materials Project"}, "values": {"host_band_gap_eV": 2.74, "stable_charges": [1, -3], "further_charges_may_be_stable": true, "transition_levels": [{"charges": "+1/-3", "above_valence_band_eV": 2.31, "below_conduction_band_eV": 0.43}]}, "ground_state": {"method": "r²SCAN", "program": "our DFT code", "energy_above_hull_meV_per_atom": 0, "magnetic_order": "none"}, "notes_on_the_results": {"notes": ["Charges from +1 to −3 were calculated, in a supercell of 56 atoms whose images lie 10.8 Å apart. There, at one mean-value k-point, away from Γ, VASP relaxed 22 defect structures with PBEsol, and then, with r²SCAN, the best at each charge that the defect held. A relaxation stops, often at its first step in the second functional, once it is predicted to gain under 4 meV more in the first or 8 meV in the second, and that gain is counted. One that runs out of steps may have up to 50 meV left. The size correction (after Kumagai and Oba) uses a static permittivity of 18 to 33 by axis. Of three sites it is on the one that is lowest at a charge of +1, by 0.21 and 0.29 eV in PBEsol. Its other charges were started only there, and on another site its levels may differ.", "VASP then ran HSE06 on five of the defect's structures and on the perfect cell, with the atoms held. Those are the states that were stable in r²SCAN or might become so, and the hybrid hasn't tested any other charge. The valence-band top is the perfect cell's highest level, moved by r²SCAN's step from its k-point to the true top, and the gap of 2.7 eV is HSE06's by our DFT code. These values leave out spin–orbit coupling, which widens the ground state's gap by 0.02 eV.", "As the Fermi level rises through the gap, the defect's charge goes from +1 to −3. (+1/−3) lies 2.31 eV above the valence-band top and 0.43 eV below the conduction-band bottom. It takes more than one electron at once (negative U), and there the charge 0 lies 0.25 eV higher, −1 lies 0.00 eV higher and −2 lies 0.20 eV higher.", "Counting from the valence-band top, the study from r²SCAN's energies, in the same gap, has (+1/−1) at 2.20 eV; (−1/−3) at 2.24 eV.", "At a charge of +1, it has 4 Th at 3.01 to 3.03 Å and 8 S at 3.27 to 3.49 Å, where S had 4 Th at 2.92 Å and 8 S at 3.30 to 3.52 Å. At a charge of −3, it has 4 Th at 3.05 to 3.10 Å and 8 S at 3.28 to 3.48 Å, where S had 4 Th at 2.92 Å and 8 S at 3.30 to 3.52 Å.", "Much of the conduction-band bottom lies on Th, whose 5f levels r²SCAN misplaces, so the defect's levels are less sure than usual.", "HSE06 often makes so wide a gap too narrow, by a few tenths of an eV or, in the widest, by over 2 eV, so levels may lie further from one edge or both than is given, and one just inside the true gap may be missed."], "on_the_method": {"known_error": "Twenty donors' levels were 0.13 eV from measured ones on average, but the eight deeper than 0.1 eV were 0.3 off and the worst 1.2."}}, "run_times": {"this_property": ["Our DFT code, r²SCAN single point (28 atoms, 3×3×3 k-mesh): 25 s on 4 vCPUs (Intel Xeon).", "Our DFT code, HSE06 single point with band energies (28 atoms, 3×3×3 k-mesh, bands at 5 k-points): 3.5 min on 32 vCPUs (AMD EPYC).", "Our DFT code, r²SCAN single point with band energies (28 atoms, 32 k-points, bands at 4 k-points): 40 s on 4 vCPUs (Intel Xeon).", "Our DFT code, r²SCAN DFPT Γ-point phonons, permittivity and Born charges with their ground state (28 atoms, 36 k-points, 100-point k-mesh for the density and further k-points of its own for the field's response): 7.6 min on 16 vCPUs (Intel Xeon).", "pydefect, finite-size charge corrections, 30 runs: 1 to 4 s each on 4 vCPUs, summing to 64 s.", "Its runs, timed or not, include those on the perfect crystal, and the semilocal search for the defect's structures."]}}